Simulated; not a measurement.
{"formula": "Na2AgMnCl5", "space_group": "Cmc2_1", "property": "relaxed structure and formation energy", "method": {"name": "r²SCAN+U (U = 1.7 eV on Mn)", "program": "dft", "known_error": "On oxides and halides with a U in our tests, it missed measured formation enthalpies by 0.03 eV per atom and volumes by 1% on average. Its competing phases and elements may have used any of our builds. Put on one zero, their energies agreed within 0.13 meV per atom in nine of ten, but about one magnetic run in fifty ended in another state."}, "notes": ["A learned potential took the relaxation's first steps, and DFT finished it. No distortion of lower symmetry was looked for, except any that an order of spins or orbitals brings, so the crystal may be unstable against one.", "The hull is built from a list of measured and predicted phases of these elements, in the same method. Most of those were relaxed by a learned potential and then loosely by DFT, which in a few left the potential's cell as it was.", "The energies of the metals with a U, and of O₂, F₂ and Cl₂, each have a shift that is fitted to measured formation enthalpies.", "A label such as Na1 counts that element's sites, in the structure's order.", "The formation energy is relative to bcc Na, fcc Ag, Mn's fitted energy and Cl₂'s fitted energy.", "Our list of phases has no other structure of this formula, so none was compared.", "Its gap is called direct or indirect in the zone of the magnetic cell, which is twice as large as the crystal's primitive cell and folds its bands.", "In our tests on five chlorides and bromides, the gap in r²SCAN with a U was up to 1.5 eV too narrow.", "r²SCAN+U can choose the wrong magnetic order, or give one to a crystal that really has none."], "structure": {"cell": {"a": 3.831, "b": 16.116, "c": 13.787}, "sites": [["Na", "4a", 0, 0.0678, 0], ["Na", "4a", 0, 0.1427, 0.3907], ["Ag", "4a", 0, 0.4466, 0.2228], ["Mn", "4a", 0, 0.2456, 0.6244], ["Cl", "4a", 0, 0.0922, 0.5979], ["Cl", "4a", 0, 0.2472, 0.9895], ["Cl", "4a", 0, 0.269, 0.2481], ["Cl", "4a", 0, 0.3958, 0.6347], ["Cl", "4a", 0, 0.4867, 0.8865]], "relaxed_in": "r²SCAN+U (U = 1.7 eV on Mn)", "before_relaxation": {"source": "a calculated one from the Alexandria database", "space_group": "Cmc2_1", "cell": {"a": 3.881, "b": 16.201, "c": 13.996}, "sites": [["Na", "4a", 0, 0.0693, 0], ["Na", "4a", 0, 0.1449, 0.3971], ["Ag", "4a", 0, 0.4489, 0.2259], ["Mn", "4a", 0, 0.2467, 0.6291], ["Cl", "4a", 0, 0.094, 0.6058], ["Cl", "4a", 0, 0.2488, 0.9948], ["Cl", "4a", 0, 0.2654, 0.249], ["Cl", "4a", 0, 0.395, 0.6323], ["Cl", "4a", 0, 0.4853, 0.8885]]}}, "values": {"formation_energy_eV_per_atom": -1.581, "energy_above_hull_meV_per_atom": 37, "band_gap_eV": 3.46, "gap_is_direct": false, "least_direct_gap_eV": 3.57, "density_g_per_cm3": 3.01, "volume_Å3_per_atom": 23.65, "magnetic_order": "antiferromagnetic", "kind_of_order_is_decided_in_this_method": true, "net_moment_μB_per_formula_unit": 0.0, "dimensions_of_bonding": 3, "is_polar": true, "nearest_neighbours_Å": {"Mn–Cl": 2.42, "Ag–Cl": 2.5, "Na–Cl": 2.73}, "neighbours": {"Na1": "6 Cl at 2.73 to 2.91 Å [NaCl₆ octahedron, angles 80 to 116°]", "Na2": "6 Cl (3 at 2.83, 2 at 2.95 and 1 at 2.97 Å) [NaCl₆ octahedron, angles 74 to 121°]", "Ag": "5 Cl at 2.50 to 2.88 Å [distorted AgCl₅ trigonal bipyramid]", "Mn": "6 Cl at 2.42 to 2.67 Å [MnCl₆ octahedron, uneven bonds, angles 86 to 96°]", "Cl1": "1 Mn at 2.50 Å, 2 Ag at 2.65 Å and 2 Na at 2.91 and 2.97 Å", "Cl2": "2 Mn at 2.67 Å and 3 Na (1 at 2.89 and 2 at 2.95 Å)", "Cl3": "2 Mn at 2.58 Å, 1 Na at 2.83 Å and 1 Ag at 2.88 Å", "Cl4": "1 Mn at 2.42 Å, 2 Na at 2.73 Å and 1 Ag at 2.82 Å", "Cl5": "1 Ag at 2.50 Å and 4 Na (2 at 2.80 and 2 at 2.83 Å)"}, "shortest_distances_of_other_pairs_Å": {"Na–Mn": 3.62, "Na–Na": 3.71, "Ag–Ag": 3.83, "Mn–Mn": 3.83, "Ag–Mn": 3.89}, "lowest_mixture_of_other_formulas": [{"formula": "Na2MnCl4", "space_group": "Cmmm", "share_of_atoms": 0.778, "formation_energy_eV_per_atom": -1.901, "structure_is_from": "Alexandria"}, {"formula": "AgCl", "space_group": "Fm-3m", "share_of_atoms": 0.222, "formation_energy_eV_per_atom": -0.63, "structure_is_from": "the Materials Project"}], "energy_above_that_mixture_meV_per_atom": 37}, "notes_on_the_results": {"notes": ["The lowest orders that were compared lie within 1 meV per magnetic atom of each other, so in this method the crystal would order only below about 10 K, if at all, unless other pairs of spins couple more strongly.", "Through its 6 Cl, Na1 shares a face with 1 Na, edges with 2 Na, 2 Ag and 2 Mn, and corners with 4 Na (Na–Cl–Na 129 to 143°), 2 Ag and 1 Mn. Through its 6 Cl, Na2 shares faces with 1 Na and 1 Mn, edges with 2 Na, and corners with 4 Na (Na–Cl–Na 129 to 143°), 5 Ag and 4 Mn. Through its 5 Cl, Ag shares edges with 2 Na and 2 Mn, and corners with 7 Na, 2 Ag (Ag–Cl–Ag 93°) and 1 Mn. Through its 6 Cl, Mn shares a face with 1 Na, edges with 2 Na, 2 Ag and 2 Mn, and corners with 5 Na and 1 Ag.", "The Na₂MnCl₄ in the mixture lies 8 meV per atom below a measured form, which is in space group Pbam (COD 2106200).", "Occupations of the d shells' natural orbitals, out of 1 for each spin, with U = 1.7 eV on Mn: Mn, majority 1.00 × 4, 0.99 and minority 0.10, 0.08, 0.03 × 2, 0.02."]}, "run_times": {"relaxation_and_ground_state": ["The learned potential PET-OMat, first guess at the structure, which DFT may not use (18 atoms): 6 s on 4 vCPUs (AMD EPYC).", "r²SCAN+U single point, 4 runs (18 atoms, spin-polarised): from 36 s (24 k-points, light settings) to 55 s (24 k-points) on 4 vCPUs (Intel Xeon), summing to 3.0 min.", "r²SCAN+U single point, 9 runs (spin-polarised): from 12 s (36 atoms, 24 k-points, light settings) to 66 s (36 atoms, 72 k-points) on 16 vCPUs, summing to 5.1 min.", "r²SCAN+U relaxation (18 atoms, 24 k-points, spin-polarised, 6 steps): 12 s on 16 vCPUs (AMD EPYC).", "r²SCAN+U single point with band energies, 2 runs (36 atoms, 72 k-points, spin-polarised): 82 s (bands at 20 k-points) and 4.3 min (bands at 48 k-points) on 16 vCPUs.", "Together these used 3.1 vCPU-hours."]}}